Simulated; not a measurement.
{"formula": "CrTi3Sb2(PO4)6", "space_group": "P1", "property": "band gap and magnetic moments under pressure", "method": {"name": "r²SCAN+U (U = 1 eV on Cr and 1.4 eV on Ti), from cells of slightly less and more volume with the shape and atoms relaxed, at 0 K", "program": "dft", "known_error": "In our tests of r²SCAN on nine mostly stiff crystals without moments, the gap's dE/d ln V was on average 1.0 eV from the measured one and its dE/dP 7 meV per GPa, though a soft crystal's error per GPa can be many times that, and those tests say nothing of a magnet's slopes."}, "notes": ["The slopes leave out spin–orbit coupling, which can change them.", "The remaining notes are on the crystal's structure and ground state.", "In our tests on oxides, the gap in r²SCAN with a U missed measured ones by 0.5 eV on average, and was about as often too wide as too narrow.", "r²SCAN+U can choose the wrong magnetic order, or give one to a crystal that really has none.", "With a U, an order of the d orbitals can distort a crystal far more than it really does."], "caution": "Some of these results are doubtful; see the notes after them.", "values": {"gap_slope_with_pressure_meV_per_GPa": -20.0, "gap_slope_with_log_volume_eV": 0.96, "least_direct_gap_slope_with_log_volume_eV": 0.7, "log_moment_slope_with_log_volume": 0.07, "hydrostatic_bulk_modulus_GPa": 47.9}, "structure": {"cell": {"a": 8.379, "b": 8.383, "c": 9.039, "alpha": 63.2, "beta": 62.79, "gamma": 60.21}, "sites": [["Cr", "1a", 0, 0, 0], ["Ti", "1a", 0.1912, 0.2062, 0.4179], ["Ti", "1a", 0.4975, 0.5049, 0.5132], ["Ti", "1a", 0.7019, 0.7073, 0.8959], ["Sb", "1a", 0.3286, 0.3284, 0.9493], ["Sb", "1a", 0.8668, 0.8754, 0.3952], ["P", "1a", 0.0997, 0.8159, 0.709], ["P", "1a", 0.3074, 0.5975, 0.2182], ["P", "1a", 0.3862, 0.1041, 0.7103], ["P", "1a", 0.5944, 0.8824, 0.2165], ["P", "1a", 0.8136, 0.3856, 0.7096], ["P", "1a", 0.8678, 0.3132, 0.2243], ["O", "1a", 0.0044, 0.3743, 0.5588], ["O", "1a", 0.0205, 0.3061, 0.278], ["O", "1a", 0.0668, 0.8262, 0.8856], ["O", "1a", 0.086, 0.0118, 0.5693], ["O", "1a", 0.0993, 0.7604, 0.2056], ["O", "1a", 0.2231, 0.0631, 0.8715], ["O", "1a", 0.2966, 0.4082, 0.2471], ["O", "1a", 0.3077, 0.6721, 0.6517], ["O", "1a", 0.3213, 0.602, 0.3796], ["O", "1a", 0.3695, 0.1178, 0.5428], ["O", "1a", 0.3734, 0.3071, 0.6936], ["O", "1a", 0.3961, 0.0331, 0.2701], ["O", "1a", 0.4526, 0.6522, 0.0518], ["O", "1a", 0.583, 0.959, 0.7254], ["O", "1a", 0.621, 0.6897, 0.3591], ["O", "1a", 0.6423, 0.8651, 0.0416], ["O", "1a", 0.6695, 0.3851, 0.6484], ["O", "1a", 0.6778, 0.3261, 0.372], ["O", "1a", 0.7365, 0.5764, 0.7434], ["O", "1a", 0.7513, 0.9477, 0.203], ["O", "1a", 0.8387, 0.2174, 0.8722], ["O", "1a", 0.8508, 0.4588, 0.0531], ["O", "1a", 0.9405, 0.1048, 0.2046], ["O", "1a", 0.9556, 0.7504, 0.7184]], "relaxed_in": "r²SCAN+U (U = 1 eV on Cr and 1.4 eV on Ti)", "starting_structure": "a calculated one from the Alexandria database"}, "ground_state": {"method": "r²SCAN+U", "program": "dft", "energy_above_hull_meV_per_atom": 89, "band_gap_eV": 0.58, "band_gap_with_spin_orbit_eV": 0.52, "magnetic_order": "ferrimagnetic", "kind_of_order_is_decided_in_this_method": false}, "notes_on_the_results": {"notes": ["With 2% less and more volume (steps of 0.02 in ln V), and the shape and atoms relaxed, in the same magnetic order, the pressure changes by +0.97 and −0.94 GPa, which is a bulk modulus of 47.9 GPa. Each 1% of volume changes a by 0.40%, b by 0.40% and c by 0.29%, and the angles too.", "The r²SCAN+U gap changes by −18 meV when squeezed and by +20 meV when stretched, so dE/d ln V is 0.96 eV and dE/dP is −20.0 meV per GPa.", "The least direct gap changes by −12 meV when squeezed and by +16 meV when stretched, so its dE/d ln V is 0.70 eV and its dE/dP is −14.6 meV per GPa.", "The integral of the spin density's size, which is 0.17 μB per atom, changes by −0.14% when squeezed and by +0.15% when stretched, so d ln m/d ln V is 0.07. The net moment doesn't change.", "A slope of under 1 eV in the volume is within the method's error, so even its sign is unsure.", "The remaining notes are on the crystal's structure and ground state.", "The crystal's relaxation began in space group R3 with 36 atoms in the primitive cell, and didn't keep that symmetry.", "Started from a learned potential's guess instead, DFT relaxes the crystal into another form, with space group P1 and 13.38 Å³ per atom, which is 17 meV per atom lower, and which the energy above the hull doesn't count."]}, "run_times": {"this_property": ["r²SCAN+U relaxation in a fixed cell, 11 runs (72 atoms, 60 k-points, spin-polarised): from 12 min (6 steps) to 48 min (8 steps) on 16 vCPUs, summing to 4.1 h.", "r²SCAN+U single point with band energies, 3 runs (72 atoms, 60 k-points, spin-polarised): from 4.5 min to 7.2 min (both of those: bands at 51 k-points) on 16 vCPUs (AMD EPYC), summing to 17 min.", "Together these used 71 vCPU-hours."]}}